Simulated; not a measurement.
{"formula": "Ag2Te2O7", "space_group": "Imma", "property": "surface energy and work function", "of": {"face": "(0 1 1)", "terminations": ["O (out of 3 O), with O at 1.29 Å, 2 O at 1.54 Å, AgTe3 at 1.83 Å, 2 O at 2.12 Å, O at 2.38 Å, 3 O at 3.69 Å and O at 4.06 Å beneath it as cut", "2 O (out of 3 O), with O at 0.36 Å beneath it as cut"]}, "method": {"name": "r²SCAN on a slab", "program": "dft"}, "notes": ["The cut shares one plane's atoms unevenly between the two sides, and a face that ends in a whole plane can have very different values.", "The cut breaks 12.9 Ag–O (2.31 to 2.81 Å) and 4.3 Te–O (1.92 Å) bonds per nm², besides 2.2 Ag–O (2.83 Å) contacts, for the two new faces together.", "The slab's two sides differ, so its energy and stress are their means, and any pair of numbers is in the order of the terminations.", "The slab is bare and stoichiometric. A learned potential (PET-OMat) chose its cut and starting positions, from which r²SCAN relaxed it, with its middle held.", "The values leave out spin–orbit coupling.", "The remaining notes are on the crystal's structure and ground state.", "r²SCAN puts Cu's and Ag's filled d levels too high, so such a compound's gap is typically 0.8 to 1.5 eV too narrow, and can close."], "caution": "Some of these results are doubtful; see the notes after them.", "values": {"mean_surface_energy_J_per_m2": null, "work_function_eV": null}, "structure": {"cell": {"a": 7.299, "b": 10.229, "c": 7.578}, "sites": [["Ag", "4a", 0, 0, 0], ["Ag", "4c", 0.25, 0.25, 0.25], ["Te", "4b", 0, 0, 0.5], ["Te", "4d", 0.25, 0.25, 0.75], ["O", "4e", 0, 0.25, 0.8394], ["O", "8h", 0, 0.0837, 0.2826], ["O", "16j", 0.2023, 0.1205, 0.5731]], "relaxed_in": "r²SCAN", "starting_structure": "a calculated one from the Materials Project", "slab": {"atoms": 88, "thickness_A": 12.2, "surface_cell": {"a": 7.34, "b": 12.66, "gamma": 89.7}}}, "ground_state": {"method": "r²SCAN", "program": "dft", "energy_above_hull_meV_per_atom": 0, "magnetic_order": "none"}, "notes_on_the_results": {"notes": ["More than 3.5 Å below the face, neighbouring atoms move 0.5 Å against each other as the slab relaxes, so it may no longer be a piece of this crystal. So its figures are unreliable, and none is given as a value.", "The remaining notes are on the crystal's structure and ground state.", "Spin–orbit coupling takes the ground state's density of states at the Fermi level from 0.09 to 0.04 per eV per atom."], "on_the_method": {"known_error": "None applies, since it gives no value."}}, "run_times": {"this_property": ["The learned potential PET-OMat, first guess at the structure, which DFT may not use (22 atoms): 9 s on 4 vCPUs (AMD EPYC).", "The learned potential PET-OMat, screening and relaxations of candidate slabs, 3 runs (at most 112 atoms): from 5.3 min (1 face) to 17 min (13 faces) on 16 vCPUs (AMD EPYC), summing to 31 min.", "r²SCAN relaxation in a fixed cell, 7 runs (cell with vacuum): from 1.8 min (44 atoms, 25 k-points, 7 steps) to 10 min (88 atoms, 15 k-points, 13 steps) on 16 vCPUs (Intel Xeon), summing to 41 min.", "r²SCAN single point, 13 runs: from 24 s (22 atoms, 704 k-points) to 10 min (88 atoms, 40 k-points, cell with vacuum) on 16 vCPUs, summing to 52 min.", "Together these used 33 vCPU-hours.", "These runs were for 7 cuts of its faces together."]}}